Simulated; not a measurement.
{"formula": "Ba2Cu3O4Cl2", "space_group": "I4/mmm", "property": "sound speeds, the Debye temperature, and rough estimates of the thermal conductivity", "method": {"name": "Christoffel's equation for sound, starting from the crystal as relaxed in vdW-DF2", "program": "VASP 6.6.1", "in_general": "The elastic constants, from strained cells in the ground state's own method, give the speeds and the Debye temperature. Cahill's model gives the conductivity of a glass, and Slack's formula a rough one for the crystal, with no scattering calculated and the anharmonicity guessed from Poisson's ratio. In our test on 51 measured crystals, with r²SCAN's elastic constants, Slack's was typically off by a factor of 2.6, either way. The ground state's own program gives the stresses. Our own scripts fit the elastic constants to them, and apply the published formulas.", "caveats": ["The ground state's runs didn't search the filling of the open d or f shell, so a state of lower energy, perhaps with a gap, may have been missed."]}, "structure": {"cell": {"a": 5.668, "c": 14.435}, "sites": [["Ba", "4e", 0, 0, 0.3607], ["Cu", "2a", 0, 0, 0], ["Cu", "4c", 0, 0.5, 0], ["O", "8h", 0.2459, 0.2459, 0], ["Cl", "4d", 0, 0.5, 0.25]], "relaxed_in": "vdW-DF2", "starting_structure": "a measured one from the Crystallography Open Database"}, "values": {"longitudinal_sound_speed_of_a_polycrystal_in_km/s": null, "shear_sound_speed_of_a_polycrystal_in_km/s": null, "Debye_mean_of_the_sound_speeds_in_km/s": null, "highest_sound_speed_in_any_direction_in_km/s": null, "lowest_sound_speed_in_any_direction_in_km/s": null, "acoustic_impedance_of_a_polycrystal_in_MRayl": null, "Debye_temperature_from_the_elastic_constants_in_K": null, "least_lattice_thermal_conductivity_at_300_K_by_Cahill's_model_in_W/(m_K)": null, "lattice_thermal_conductivity_at_300_K_by_Slack's_formula_in_W/(m_K)": null}, "notes_on_the_results": {"notes": ["Sound, from the elastic constants by VASP's vdW-DF2: not settled. A strained cell lies 0.5 meV per atom lower than it would if its stress were linear in the strain, so the stresses give no reliable elastic constants. That can happen where a strain lets an open shell's orbitals or spins settle into another state, or where the crystal is near an instability."]}, "run_times": {"this_calculation": ["The learned potential PET-OMat, finite-difference Hessian to precondition DFT's relaxation, 5 runs (11 atoms): 10 s each on 4 vCPUs (Intel Xeon), summing to 50 s.", "VASP, vdW-DF2 relaxation in a fixed cell for the elastic constants, 5 runs (11 atoms, 10×10×10 k-mesh, spin-polarised): from 21 min to 3.2 h (both of those: 3 steps) on 16 vCPUs, summing to 6.7 h.", "Together these used 107 vCPU-hours."]}}